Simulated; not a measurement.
{"material": "Ir(001) on ZrO₂-ended BaZrO₃(001) (cubic perovskite structure)", "family": "metal films on oxides and halides", "design": {"metal": "Ir(001)", "substrate": "BaZrO3(001):ZrO2"}, "interface": "Ir(001) on ZrO₂-ended BaZrO₃(001) (cubic perovskite structure)", "metal_structure": "fcc", "model": "A clean film on a clean face, at 0 K. It is strained to a common cell with at least six of its atoms to a layer, and never to a smaller one or a multiple of that, even where the two lattices match, so it usually meets the face at many different sites. The work of adhesion is the work to part them, or twice the metal's surface energy if that is less. The contact angle follows from it by the Young–Dupré equation.", "method": "r²SCAN+rVV10 with PAW at 450 eV, in the DFT code. The learned potential PET-MAD searched for the face's reconstruction and the film's placing, and DFT relaxed the lowest that it found, with the ceramic's lower half held and the film's outer layers rigid. There is no dipole correction. Each material's crystal and surface energy, and an insulator's band edges, were calculated once beforehand, and aren't among this design's timed runs.", "check_against_measurements": {"summary": "The work of adhesion was compared with published wetting, mostly read at second hand (Harding 1970, Ogino 1973, Li 1992, Gladkikh 2015, and others). Nearly all is of liquid drops, whose works were divided by 0.78, the median ratio of the liquids' measured tensions to the calculated surface energies. On 46 pairs, changes were 0.73 J/m² off, against 0.84 for predicting none, but changes of substrate alone were no better than predicting none, and Fe, Co and Ni on silica came out about 1 J/m² too low. So the least change is supported only for a change of metal. A single contact angle, fitted to all pairs, does better, at 0.60. Pairs that reacted in the laboratory were left out, though some are allowed here, such as Ti on MgO. The angle was not scored, and the height and the barrier are unchecked. Three pairs that were found later, on Y₂O₃ and BaTiO₃, were missed by 0.4 to 0.6 J/m², and leave those figures nearly as they are. Only 16 of the listed crystals were compared, so the rest are unchecked, as are films of Sb, Bi and compounds.", "properties": {"work of adhesion": {"bar": "missed, with an error in a change of 0.73 J/m² where at most 0.45 was allowed, and 73% of signs right where 80% were needed", "least_change_taken_as_resolved": "0.8 J/m²"}}, "failed": {"a work of adhesion's change between two substrates": "an error in a change of 0.68 J/m², against a bar of 0.45 and 0.60 for predicting no change"}}, "known_limit": "The work to part is the strained film's, while the metal's surface energy is the unstrained one. The contact angle, the cap on the work of adhesion and any interface energy therefore mix the two, and may be biased where the strain changes the film's area by over 5%, as it does in this cell. The size of that bias wasn't calculated.", "work_of_adhesion_J_per_m2": 1.88, "work_to_part_J_per_m2": 1.88, "work_to_part_before_sides_relax_J_per_m2": 2.77, "work_to_part_by_PET_MAD_J_per_m2": 1.2, "contact_angle_degrees": 118, "metal_surface_energy_J_per_m2": 3.55, "ceramic_surface_energy_mean_of_both_faces_J_per_m2": 1.36, "first_layer_above_highest_ceramic_atom_angstrom": 2.15, "first_layer_to_nearest_ceramic_atom": {"Ir–Ba": {"least_angstrom": 4.56, "mean_angstrom": 4.83}, "Ir–O": {"least_angstrom": 2.08, "mean_angstrom": 2.78}, "Ir–Zr": {"least_angstrom": 2.74, "mean_angstrom": 3.1}}, "area_angstrom2": 70.3, "film_principal_strains": [0.0311, 0.0311], "angle_as_laid_between_film_shortest_in_plane_bond_and_face_shortest_repeat_degrees": 0.0, "k_mesh": [3, 3, 1], "electron_barrier_with_HSE06_edges_eV": 2.22, "ceramic_HSE06_gap_on_its_mesh_eV": 4.71, "barrier_range_over_the_middle_atoms_eV": 0.66, "barrier_definition": "The bulk's HSE06 conduction edge, lined up on the electrostatic potential at the slab's middle atoms, less the slab's r²SCAN+rVV10 Fermi level. The range is the span of those atoms' line-ups. That span is between single sites of a thin, relaxed slab, and isn't the mean's error. In 101 test designs the innermost atoms alone moved the mean by at most about 0.25 eV.", "bulk_HSE06_and_r2SCAN_edges_seconds_on_16_CPUs": 10, "structure_relaxed_by_PET_MAD": {"cell_angstrom": [[8.387, 0.0, 0.0], [0.0, 8.387, 0.0], [0.0, 0.0, 25.336]], "elements": ["Ba", "Ba", "Ba", "Ba", "O", "O", "O", "O", "Zr", "Zr", "Zr", "Zr", "O", "O", "O", "O", "O", "O", "O", "O", "Ba", "Ba", "Ba", "Ba", "O", "O", "O", "O", "Zr", "Zr", "Zr", "Zr", "O", "O", "O", "O", "O", "O", "O", "O", "Ir", "Ir", "Ir", "Ir", "Ir", "Ir", "Ir", "Ir", "Ir", "Ir", "Ir", "Ir", "Ir", "Ir", "Ir", "Ir", "Ir", "Ir", "Ir", "Ir", "Ir", "Ir", "Ir", "Ir", "Ir", "Ir", "Ir", "Ir", "Ir", "Ir", "Ir", "Ir", "Ir", "Ir", "Ir", "Ir"], "positions_angstrom": [[8.385, 8.383, 5.616], [8.385, 4.19, 5.616], [4.192, 8.383, 5.616], [4.192, 4.19, 5.616], [2.098, 2.1, 5.5], [2.098, 6.294, 5.5], [6.292, 2.1, 5.5], [6.292, 6.294, 5.5], [2.097, 2.097, 7.541], [2.097, 6.29, 7.541], [6.29, 2.097, 7.541], [6.29, 6.29, 7.541], [0.0, 2.097, 7.541], [0.0, 6.29, 7.541], [4.193, 2.097, 7.541], [4.193, 6.29, 7.541], [2.097, 0.0, 7.541], [2.097, 4.193, 7.541], [6.29, 0.0, 7.541], [6.29, 4.193, 7.541], [0.002, 0.001, 9.713], [0.003, 4.194, 9.687], [4.193, 0.002, 9.643], [4.195, 4.193, 9.711], [1.937, 2.258, 9.721], [1.933, 6.129, 9.721], [6.451, 2.261, 9.722], [6.453, 6.127, 9.721], [2.187, 2.01, 11.775], [2.187, 6.381, 11.773], [6.204, 2.011, 11.774], [6.204, 6.381, 11.771], [8.385, 1.939, 12.054], [8.386, 6.439, 12.052], [4.194, 2.067, 11.349], [4.194, 6.32, 11.345], [2.127, -0.0, 11.348], [2.251, 4.193, 12.052], [6.26, -0.0, 11.345], [6.139, 4.193, 12.056], [8.386, 12.569, 14.268], [8.386, 9.825, 14.079], [8.386, 15.316, 14.078], [5.641, 12.572, 14.083], [5.56, 9.744, 14.36], [5.559, 15.395, 14.363], [11.132, 12.571, 14.078], [11.209, 9.746, 14.358], [11.21, 15.395, 14.362], [9.77, 13.96, 16.042], [9.771, 11.186, 16.041], [9.693, 8.379, 15.994], [6.997, 13.96, 16.042], [6.996, 11.187, 16.041], [7.075, 8.379, 15.993], [4.191, 13.877, 15.994], [4.189, 11.258, 15.996], [4.188, 8.382, 16.14], [8.383, 12.573, 17.918], [8.383, 9.777, 17.918], [8.383, 15.368, 17.918], [5.587, 12.573, 17.918], [5.587, 9.777, 17.918], [5.587, 15.368, 17.918], [11.178, 12.573, 17.918], [11.178, 9.777, 17.918], [11.178, 15.368, 17.918], [9.78, 13.971, 19.836], [9.78, 11.175, 19.836], [9.78, 8.38, 19.836], [6.985, 13.971, 19.836], [6.985, 11.175, 19.836], [6.985, 8.38, 19.836], [4.189, 13.971, 19.836], [4.189, 11.175, 19.836], [4.189, 8.38, 19.836]]}, "structure_relaxed_by_DFT": {"cell_angstrom": [[8.387, 0.0, 0.0], [0.0, 8.387, 0.0], [0.0, 0.0, 25.336]], "elements": ["Ba", "Ba", "Ba", "Ba", "O", "O", "O", "O", "Zr", "Zr", "Zr", "Zr", "O", "O", "O", "O", "O", "O", "O", "O", "Ba", "Ba", "Ba", "Ba", "O", "O", "O", "O", "Zr", "Zr", "Zr", "Zr", "O", "O", "O", "O", "O", "O", "O", "O", "Ir", "Ir", "Ir", "Ir", "Ir", "Ir", "Ir", "Ir", "Ir", "Ir", "Ir", "Ir", "Ir", "Ir", "Ir", "Ir", "Ir", "Ir", "Ir", "Ir", "Ir", "Ir", "Ir", "Ir", "Ir", "Ir", "Ir", "Ir", "Ir", "Ir", "Ir", "Ir", "Ir", "Ir", "Ir", "Ir"], "positions_angstrom": [[8.385, 8.383, 5.616], [8.385, 4.19, 5.616], [4.192, 8.383, 5.616], [4.192, 4.19, 5.616], [2.098, 2.1, 5.5], [2.098, 6.294, 5.5], [6.292, 2.1, 5.5], [6.292, 6.294, 5.5], [2.097, 2.097, 7.541], [2.097, 6.29, 7.541], [6.29, 2.097, 7.541], [6.29, 6.29, 7.541], [0.0, 2.097, 7.541], [0.0, 6.29, 7.541], [4.193, 2.097, 7.541], [4.193, 6.29, 7.541], [2.097, 0.0, 7.541], [2.097, 4.193, 7.541], [6.29, 0.0, 7.541], [6.29, 4.193, 7.541], [-0.002, -0.002, 9.685], [-0.001, 4.192, 9.676], [4.192, -0.002, 9.606], [4.192, 4.191, 9.685], [1.919, 2.272, 9.712], [1.919, 6.112, 9.712], [6.466, 2.272, 9.712], [6.466, 6.112, 9.712], [2.19, 1.998, 11.732], [2.19, 6.383, 11.732], [6.193, 1.998, 11.732], [6.193, 6.382, 11.733], [8.385, 1.955, 12.045], [8.385, 6.424, 12.045], [4.192, 2.07, 11.309], [4.192, 6.312, 11.309], [2.119, -0.002, 11.309], [2.232, 4.19, 12.044], [6.264, -0.003, 11.31], [6.15, 4.19, 12.046], [8.38, 12.571, 14.239], [8.381, 9.827, 14.066], [8.382, 15.318, 14.067], [5.634, 12.572, 14.066], [5.563, 9.752, 14.323], [5.562, 15.391, 14.325], [11.126, 12.573, 14.066], [11.2, 9.752, 14.323], [11.201, 15.391, 14.325], [9.769, 13.957, 15.986], [9.769, 11.185, 15.986], [9.689, 8.378, 15.942], [6.996, 13.958, 15.986], [6.995, 11.184, 15.987], [7.075, 8.378, 15.942], [4.189, 13.878, 15.943], [4.189, 11.263, 15.941], [4.189, 8.38, 16.076], [8.382, 12.572, 17.86], [8.382, 9.776, 17.86], [8.382, 15.367, 17.86], [5.586, 12.572, 17.86], [5.586, 9.776, 17.86], [5.586, 15.367, 17.86], [11.178, 12.572, 17.86], [11.178, 9.776, 17.86], [11.178, 15.367, 17.86], [9.78, 13.969, 19.778], [9.78, 11.174, 19.778], [9.78, 8.378, 19.778], [6.984, 13.969, 19.778], [6.984, 11.174, 19.778], [6.984, 8.378, 19.778], [4.189, 13.969, 19.778], [4.189, 11.174, 19.778], [4.189, 8.378, 19.778]]}, "notes_on_the_results": {"warnings": ["The ceramic's highest atom, from which the height is taken, is one O that stands 0.33 Å higher than the top of the bare face. It needn't have risen alone."]}, "run_times": ["search of a film's placings with PET-MAD (76 atoms): 63 s on 16 vCPUs (Intel Xeon).", "r²SCAN+rVV10 relaxation of a slab, 5 runs (36 to 76 atoms): 26 to 204 s each on 16 vCPUs (AMD EPYC, Intel Xeon).", "r²SCAN+rVV10 levels of a slab (76 atoms): 39 s on 16 vCPUs (AMD EPYC)."]}